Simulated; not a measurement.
{"capacitor": "A film of polar (Pca2₁) Hf₀.₅Zr₀.₅O₂ (111), 6 cation planes thick, at the polar bulk's lattice, between Ru(0001) electrodes, with 1 O added for each outermost cation at the top face", "model": "It's a periodic stack at 0 K, which starts as one domain with abrupt, coherent interfaces, though the search may move their outermost anions. One slab of the electrode joins the film's top to the next image's bottom, which shorts the capacitor. The cell's area is 45.3 Å², each plane has 4 of the film's cations, and the electrodes are strained onto it. The alloy is one ordered arrangement, with the same composition in every layer, so its gap can differ from a random alloy's. Unless a change is named, the film starts stoichiometric, with each face ending in a whole plane of O, one for each outermost cation. Its polar axis is at about 55° to its normal. Polarisation is counted from the cubic fluorite's, with every O kept between its two planes of cations.", "method": "Plane-wave PAW DFT in VASP 6.6.1 at 520 eV, with 4 irreducible k-points, Gaussian smearing of 0.15 eV and no spin. For each face the learned potential PET-MAD proposed structures, from a basin-hopping search of the registry and the outermost atoms' places, at one orientation of the electrode. Where it found several low ones, they were ranked by three DFT steps each, in a film of 4 cation planes whose middle was held as in the bulk. The whole stack's atoms and its third cell vector were then relaxed in r²SCAN+rVV10, with PET-MAD proposing the steps. Every other method is a single point on that structure. A barrier is the distance from the Fermi level to the film's band edge, extrapolated to its outermost cations along the straight line of the electrostatic potential at its middle's atoms, whose slope is the field. In a polar (001) fluorite that line is fitted with a tail from each face, which falls to 31% a plane, so its field is the one that the middle would have without the faces' distortions. r²SCAN+rVV10's edges are those of a crystal that repeats the film's middle, on a Γ-centred mesh and without spin–orbit coupling. Each other method's edges are those, moved by its difference from r²SCAN+rVV10 in the bulk. r²SCAN+rVV10, PBEsol, LDA and RPBE, whose gaps are too small, are each self-consistent in the whole stack, as is TASK, whose gap is wider. The values with HSE06's edges keep r²SCAN+rVV10's potential and Fermi level in the stack. The polarisation is the Berry phase of the crystal that repeats the middle, and the displacement field adds the electrons' response to the film's field, by PBEsol's optical permittivity. A layer's offset is null where it lacks a fifth or more of the bulk's anions. A contact is a pair within 1.2 times the sum of its covalent radii, and isn't a bond where anions lie between two metals.", "known_errors": "These ideal interfaces miss our marks against measured ones, which are rough, oxidised and full of defects. Our 52 barriers with HSE06's edges are a mean of 0.6 eV (28%) off, counting three that we couldn't calculate as wholly wrong, and their changes between electrodes 0.47 eV (94%), with 71% of signs right. In GaN the Fermi level always came out too near the valence band, by up to 1.2 eV. In our own tests, HSE06 in the whole stack differed from its edges alone by a mean of 0.15 eV, and by up to 0.7 (25%). An electrode twice as thick moved two stacks' barriers by up to 0.07 eV (3%), and Quantum ESPRESSO matched VASP's PBEsol barriers to a mean of 0.01 eV (under 1%). The barriers' changes on switching also miss our mark. Eight are a mean of 0.7 eV (130%) from measured ones, which is worse than guessing no change. SrRuO₃'s screening length on BaTiO₃ is 2.1 and 3.4 times two measured ones. An electrode twice as thick moved two stacks' changes by 0.05 eV (14 and 10%). The four built-in voltages that we checked against measurements were a mean of 1.3 V (about 190%) off, and two had the wrong sign. These energies have no measured values to be checked against. Faces of nearly the same energy can have very different barriers, and the search can miss a lower one. Between HfO₂, Hf₀.₅Zr₀.₅O₂ and ZrO₂ on one electrode, beyond the usual shift between those films, 30% of the barriers differed by over 0.25 eV (14% of their mean), and the worst by 2.5 eV, which can reverse the change on switching. So such a difference may come from the face that was found, and not from the film or electrode.", "numerical_checks": {"polarised_upwards": "The relaxation took 6 DFT points, and left a largest force of 0.011 eV/Å. A single point with spin ended with no moment over 0.05 µB. A finer k-mesh moves PBEsol's barriers by up to 0.007 eV (0.2% of its gap), and the voltage across the film from 0.660 to 0.661 V (by 0%).", "polarised_downwards": "The relaxation took 7 DFT points, and left a largest force of 0.019 eV/Å. A single point with spin ended with no moment over 0.05 µB. A finer k-mesh moves PBEsol's barriers by up to 0.006 eV (0.2% of its gap), and the voltage across the film from 0.476 to 0.482 V (by 1%)."}, "the_film's_bulk": {"lattice": "stress-free", "atoms_in_its_cell": 12, "that_cell's_r²SCAN+rVV10_edges_A": [5.245, 5.035, 5.057], "angles_deg": [90.0, 90.0, 90.0], "gaps_eV": {"r²SCAN+rVV10": 4.59, "PBEsol": 4.03, "LDA": 3.97, "RPBE": 4.14, "TASK": 5.33, "HSE06": 5.75}, "the_polar_phase's_r²SCAN+rVV10_polarisation_across_the_film_uC_per_cm2": 31.9, "its_PBEsol_optical_permittivity": 5.31}, "the_electrodes": {"crystal": "hcp Ru", "face": "Ru(0001)", "r²SCAN+rVV10_bulk_a_b_c_A": [2.699, 2.699, 4.255], "principal_strains_to_fit_the_film_percent": [2.6, -0.1], "atomic_planes": 6, "atoms_in_its_first_plane": {"Ru": 7}}, "on_switching": {"about": "Each polarity has its own lowest interfaces, so these include any change in their bonding or registry, which a real electrode may not follow. The effective screening length is ε₀ times the barrier's change over the displacement field's, and is negative where that bonding outweighs the imperfect screening.", "the_bottom_electrode": {"electron_barrier_with_the_polarisation_pointing_away_less_towards_it_eV": {"r²SCAN+rVV10": -0.18, "PBEsol": -0.15, "LDA": -0.15, "RPBE": -0.15, "TASK": -0.18, "the_methods_agree_in_sign": "yes", "PBEsol_on_a_finer_k-mesh": -0.16}, "r²SCAN+rVV10_effective_screening_length_A": -0.025}, "the_top_electrode": {"electron_barrier_with_the_polarisation_pointing_away_less_towards_it_eV": {"r²SCAN+rVV10": 0.01, "PBEsol": -0.03, "LDA": -0.02, "RPBE": -0.03, "TASK": 0.03, "the_methods_agree_in_sign": "too close to tell", "PBEsol_on_a_finer_k-mesh": -0.02}, "r²SCAN+rVV10_effective_screening_length_A": 0.002}, "built-in_voltage_as_the_top's_electron_barrier_less_the_bottom's_interpolated_to_no_displacement_field_V": {"r²SCAN+rVV10": 0.66, "PBEsol": 0.54, "LDA": 0.55, "RPBE": 0.57, "TASK": 0.78, "the_methods_agree_in_sign": "yes"}, "mean_of_the_two_electron_barriers_upwards_less_downwards_eV": {"r²SCAN+rVV10": -0.09, "PBEsol": -0.06, "LDA": -0.07, "RPBE": -0.06, "TASK": -0.1, "the_methods_agree_in_sign": "yes"}, "energy_polarised_upwards_less_downwards_J_per_m2": {"r²SCAN+rVV10": -0.62, "PBEsol": -0.48, "LDA": -0.49, "RPBE": -0.49, "the_methods_agree_in_sign": "yes", "PBEsol_on_a_finer_k-mesh": -0.48}, "r²SCAN+rVV10_voltage_on_the_top_electrode_that_would_make_both_equally_stable_to_first_order_V": 0.97}, "what_the_change_does": {"about": "These are against the same capacitor with no change. The changed face was searched afresh, so they include any change in its reconstruction or registry, which can outweigh a small change's own effect. The O comes from O₂ at 0 K, with no zero-point energy or correction of the molecule's binding.", "without_the_change": "It stays polar, with 109% of the bulk's polarisation across its middle.", "polarised_upwards": {"outcome": "It stays polar, with 124% of the bulk's polarisation across its middle.", "shift_of_the_top's_electron_barrier_eV": {"r²SCAN+rVV10": 0.62, "PBEsol": 0.53, "LDA": 0.54, "RPBE": 0.56, "TASK": 0.73, "the_methods_agree_in_sign": "yes"}, "energy_of_the_change_eV_for_each_atom_added": {"r²SCAN+rVV10": -2.74, "PBEsol": -2.55, "LDA": -2.94, "RPBE": -2.15, "the_methods_agree_in_sign": "yes", "PBEsol_on_a_finer_k-mesh": -2.56}}, "polarised_downwards": {"outcome": "It stays polar, with 74% of the bulk's polarisation across its middle.", "shift_of_the_top's_electron_barrier_eV": {"r²SCAN+rVV10": 0.84, "PBEsol": 0.69, "LDA": 0.71, "RPBE": 0.72, "TASK": 0.98, "the_methods_agree_in_sign": "yes"}, "energy_of_the_change_eV_for_each_atom_added": {"r²SCAN+rVV10": -2.31, "PBEsol": -2.21, "LDA": -2.59, "RPBE": -1.81, "the_methods_agree_in_sign": "yes", "PBEsol_on_a_finer_k-mesh": -2.23}}}, "polarised_upwards": {"outcome": "It stays polar, with 124% of the bulk's polarisation across its middle.", "between_the_outermost_cation_planes_A": 14.75, "barriers_at_the_bottom_and_top_eV": {"HSE06's edges on r²SCAN+rVV10's line-up": {"for_electrons": [2.3, 3.07], "for_holes": [3.46, 2.69]}, "r²SCAN+rVV10": {"for_electrons": [1.88, 2.64], "for_holes": [2.72, 1.96]}, "PBEsol": {"for_electrons": [1.62, 2.28], "for_holes": [2.41, 1.75]}, "LDA": {"for_electrons": [1.57, 2.23], "for_holes": [2.41, 1.75]}, "RPBE": {"for_electrons": [1.69, 2.37], "for_holes": [2.46, 1.77]}, "TASK": {"for_electrons": [2.25, 3.13], "for_holes": [3.08, 2.2]}, "PBEsol_on_a_finer_k-mesh": {"for_electrons": [1.61, 2.27], "for_holes": [2.42, 1.76]}}, "upward_field_in_the_film_MV_per_cm": {"r²SCAN+rVV10": 5.2, "PBEsol": 4.5, "LDA": 4.5, "RPBE": 4.7, "TASK": 6.0}, "r²SCAN+rVV10_in_the_middle": {"upward_polarisation_of_its_structure_at_no_field_uC_per_cm2": 39.5, "upward_displacement_field_uC_per_cm2": 41.9, "strain_across_the_film_percent": 0.0}, "r²SCAN+rVV10_cation_planes_from_the_bottom": {"height_A": [0.0, 2.96, 5.91, 8.86, 11.81, 14.75], "cations'_offset_above_their_layer's_anions_A": [0.18, 0.21, 0.2, 0.2, 0.19, 0.2], "that_offset_in_the_bulk_A": [0.17, 0.17, 0.17, 0.17, 0.17, 0.17], "states_at_the_Fermi_level_per_eV_and_cation": [0.07, 0.004, 0.00016, 5.7e-05, 0.00075, 0.014], "cations'_mean_Bader_charge_e": [2.58, 2.67, 2.67, 2.67, 2.67, 2.66]}, "r²SCAN+rVV10_interfaces": {"bottom": {"outermost_cations_to_the_electrode's_first_plane_A": 2.9, "that_plane's_buckling_A": 0.17, "outermost_non-metals'_heights_beyond_those_cations_A": {"O": [0.75, 0.82, 0.85, 1.0]}, "contacts_from_the_film_to_the_electrode": [{"pair": "O–Ru", "per_nm2": 11.0, "shortest_and_mean_A": [1.98, 2.18]}, {"pair": "Zr–Ru", "per_nm2": 17.7, "shortest_and_mean_A": [2.99, 3.46]}, {"pair": "Hf–Ru", "per_nm2": 15.5, "shortest_and_mean_A": [3.0, 3.43]}], "Bader_charge_of_the_electrode's_nearer_half_e_per_nm2": 1.48, "outermost_non-metals'_mean_Bader_charges_e": {"O": -1.24}, "search": "Of 192 structures relaxed on PET-MAD, no other was distinct and low enough to try in DFT."}, "top": {"outermost_cations_to_the_electrode's_first_plane_A": 3.47, "that_plane's_buckling_A": 0.18, "outermost_non-metals'_heights_beyond_those_cations_A": {"O": [-0.09, 0.6, 0.81, 0.82, 2.02, 2.14, 2.21, 2.24]}, "contacts_from_the_film_to_the_electrode": [{"pair": "O–Ru", "per_nm2": 26.5, "shortest_and_mean_A": [1.99, 2.06]}, {"pair": "Zr–Ru", "per_nm2": 4.4, "shortest_and_mean_A": [3.52, 3.57]}, {"pair": "Hf–Ru", "per_nm2": 8.8, "shortest_and_mean_A": [3.7, 3.74]}], "Bader_charge_of_the_electrode's_nearer_half_e_per_nm2": 6.66, "outermost_non-metals'_mean_Bader_charges_e": {"O": -1.13}, "search": "PET-MAD relaxed 192 structures, and DFT tried 4. In J/m² over the chosen one they had 0.00, 0.00, 0.24, 0.22 in r²SCAN+rVV10, roughly, and 0.00, 0.04, 0.11, 0.16 on PET-MAD."}}, "r²SCAN+rVV10_structure": {"formula": "O52Hf12Zr12Ru42", "cell_A": [[-3.486, 6.227, 0.0], [-7.27, 0.0, 0.0], [1.052, 2.639, 31.586]], "only_these_atoms_are_printed": "those from 0.7 Å inside the outermost cations' planes to 3.7 Å outside", "atoms_x_y_z_A": "Ru -5.81 2.95 -2.97; Ru -7.85 4.69 -2.96; Ru -3.79 1.15 -2.93; Ru -6.32 0.36 -2.92; Ru -1.17 2.00 -2.89; Ru -3.26 3.83 -2.85; Ru -5.32 5.58 -2.80; O -7.82 4.46 -1.00; O -1.06 1.63 -0.85; O -5.62 1.06 -0.82; O -3.28 4.19 -0.75; O -5.46 5.34 -0.46; Hf -3.52 6.19 -0.11; Zr -5.18 3.19 -0.06; Zr -7.34 6.20 -0.02; Hf -8.94 3.23 0.19; O -3.50 2.00 0.50; O -5.05 5.49 14.05; Hf -6.71 4.28 14.60; O -8.63 3.49 14.66; Zr -3.26 4.35 14.78; Zr -1.08 1.28 14.79; Hf -4.82 1.41 14.83; O -6.67 0.08 15.35; O -2.87 1.26 15.56; O -5.03 3.52 15.57; O -7.26 4.80 16.77; O -4.96 1.37 16.89; O -7.88 1.93 16.96; O -2.84 3.84 16.99; Ru -8.40 3.56 18.10; Ru -1.77 0.82 18.22; Ru -4.35 0.00 18.22; Ru -3.91 2.56 18.23; Ru -5.86 4.47 18.26; Ru -3.26 5.31 18.26; Ru -6.35 1.70 18.28"}}, "polarised_downwards": {"outcome": "It stays polar, with 74% of the bulk's polarisation across its middle.", "between_the_outermost_cation_planes_A": 14.76, "barriers_at_the_bottom_and_top_eV": {"HSE06's edges on r²SCAN+rVV10's line-up": {"for_electrons": [2.48, 3.08], "for_holes": [3.21, 2.61]}, "r²SCAN+rVV10": {"for_electrons": [2.05, 2.65], "for_holes": [2.47, 1.87]}, "PBEsol": {"for_electrons": [1.77, 2.25], "for_holes": [2.18, 1.71]}, "LDA": {"for_electrons": [1.72, 2.21], "for_holes": [2.19, 1.7]}, "RPBE": {"for_electrons": [1.84, 2.34], "for_holes": [2.23, 1.73]}, "TASK": {"for_electrons": [2.43, 3.16], "for_holes": [2.83, 2.1]}, "PBEsol_on_a_finer_k-mesh": {"for_electrons": [1.77, 2.25], "for_holes": [2.19, 1.71]}}, "upward_field_in_the_film_MV_per_cm": {"r²SCAN+rVV10": 4.1, "PBEsol": 3.2, "LDA": 3.3, "RPBE": 3.4, "TASK": 4.9}, "r²SCAN+rVV10_in_the_middle": {"upward_polarisation_of_its_structure_at_no_field_uC_per_cm2": -23.6, "upward_displacement_field_uC_per_cm2": -21.7, "strain_across_the_film_percent": 0.2}, "r²SCAN+rVV10_cation_planes_from_the_bottom": {"height_A": [0.0, 2.94, 5.89, 8.84, 11.82, 14.76], "cations'_offset_above_their_layer's_anions_A": [-0.18, -0.14, -0.14, -0.14, -0.12, -0.22], "that_offset_in_the_bulk_A": [-0.17, -0.17, -0.17, -0.17, -0.17, -0.17], "states_at_the_Fermi_level_per_eV_and_cation": [0.1, 0.0049, 0.00026, 2.7e-05, 0.00034, 0.0065], "nearest_phase_of_each_layer": ["polar downwards, but distorted", "polar downwards", "polar downwards", "polar downwards", "polar downwards", "polar downwards, but distorted"], "cations'_mean_Bader_charge_e": [2.54, 2.67, 2.67, 2.67, 2.67, 2.66]}, "r²SCAN+rVV10_interfaces": {"bottom": {"outermost_cations_to_the_electrode's_first_plane_A": 2.84, "that_plane's_buckling_A": 0.16, "outermost_non-metals'_heights_beyond_those_cations_A": {"O": [-0.18, 0.68, 0.79, 0.82]}, "contacts_from_the_film_to_the_electrode": [{"pair": "O–Ru", "per_nm2": 6.6, "shortest_and_mean_A": [2.05, 2.09]}, {"pair": "Zr–Ru", "per_nm2": 17.7, "shortest_and_mean_A": [2.98, 3.44]}, {"pair": "Hf–Ru", "per_nm2": 13.3, "shortest_and_mean_A": [3.03, 3.33]}], "Bader_charge_of_the_electrode's_nearer_half_e_per_nm2": -0.5, "outermost_non-metals'_mean_Bader_charges_e": {"O": -1.27}, "search": "PET-MAD relaxed 192 structures, and DFT tried 4. In J/m² over the chosen one they had 0.00, 0.05, 0.06, 0.30 in r²SCAN+rVV10, roughly, and 0.00, 0.02, 0.09, 0.31 on PET-MAD."}, "top": {"outermost_cations_to_the_electrode's_first_plane_A": 3.58, "that_plane's_buckling_A": 0.16, "outermost_non-metals'_heights_beyond_those_cations_A": {"O": [0.2, 0.55, 0.6, 2.18, 2.21, 2.3, 2.33, 2.4]}, "contacts_from_the_film_to_the_electrode": [{"pair": "O–Ru", "per_nm2": 33.1, "shortest_and_mean_A": [2.0, 2.04]}, {"pair": "Hf–Ru", "per_nm2": 4.4, "shortest_and_mean_A": [3.6, 3.72]}, {"pair": "Zr–Ru", "per_nm2": 4.4, "shortest_and_mean_A": [3.71, 3.75]}], "the_film_is_reconstructed_here": "Its atoms under the outermost cations lie up to 0.8 Å from the bulk's sites.", "Bader_charge_of_the_electrode's_nearer_half_e_per_nm2": 7.83, "outermost_non-metals'_mean_Bader_charges_e": {"O": -1.06}, "search": "PET-MAD relaxed 192 structures, and DFT tried 4. In J/m² over the chosen one they had 0.00, 0.03, 0.12, 0.28 in r²SCAN+rVV10, roughly, and 0.00, 0.02, 0.12, 0.21 on PET-MAD."}}, "r²SCAN+rVV10_structure": {"formula": "O52Hf12Zr12Ru42", "cell_A": [[-3.486, 6.227, 0.0], [-7.27, 0.0, 0.0], [1.157, -1.853, 31.673]], "only_these_atoms_are_printed": "those from 0.7 Å inside the outermost cations' planes to 3.7 Å outside", "atoms_x_y_z_A": "Ru -8.12 2.15 -2.91; Ru -6.02 0.40 -2.88; Ru -2.83 3.89 -2.86; Ru -5.44 2.99 -2.85; Ru -3.39 1.29 -2.85; Ru -7.56 4.83 -2.82; Ru -4.76 5.80 -2.75; O -5.70 2.82 -0.82; O -7.78 4.58 -0.79; O -4.20 6.07 -0.68; Hf -5.86 4.85 -0.09; Zr -9.68 4.92 -0.06; Zr -7.51 1.94 0.00; Hf -4.03 1.96 0.15; O -2.12 2.70 0.18; O -5.72 0.71 0.55; O -7.22 4.07 14.07; Hf -8.90 2.95 14.60; Zr -5.50 3.04 14.74; Zr -7.10 6.00 14.79; Hf -3.49 5.96 14.91; O -7.25 1.76 14.96; O -4.63 1.39 15.26; O -9.09 4.93 15.31; O -5.26 5.09 15.36; O -7.23 5.92 16.94; O -1.76 2.10 16.97; O -6.30 3.10 17.06; O -6.84 0.25 17.09; O -3.71 3.85 17.16; Ru -7.40 1.82 18.23; Ru -2.80 0.85 18.32; Ru -5.22 0.01 18.34; Ru -2.15 3.55 18.36; Ru -4.80 2.69 18.37; Ru -6.81 4.57 18.37; Ru -4.16 5.38 18.39"}}, "run_times": ["r²SCAN+rVV10 relaxation of the film's bulk crystal in VASP (12 atoms): 830 s on 32 vCPUs (AMD EPYC).", "r²SCAN+rVV10, PBEsol, LDA, RPBE, TASK band edges of the film's bulk crystal in VASP (12 atoms): 117 s on 32 vCPUs (AMD EPYC).", "HSE06 band edges of the film's bulk crystal in VASP (12 atoms): 3,415 s on 32 vCPUs (AMD EPYC).", "r²SCAN+rVV10 Berry phases and PBEsol optical permittivity of the film's bulk crystal in VASP (12 atoms): 938 s on 32 vCPUs (AMD EPYC).", "r²SCAN+rVV10 relaxation of an electrode's bulk crystal in VASP (2 atoms): 217 s on 16 vCPUs (AMD EPYC).", "r²SCAN+rVV10 relaxation and single points of a molecule in VASP (2 atoms): 313 s on 16 vCPUs (AMD EPYC).", "search for an interface's structure with the learned potential PET-MAD, 4 runs (78 to 82 atoms): 348 to 612 s each on 32 vCPUs (AMD EPYC).", "first relaxation of a capacitor with the learned potential PET-MAD, 15 runs (90 to 118 atoms): 12 to 27 s each on 8 vCPUs (AMD EPYC, Intel Xeon).", "r²SCAN+rVV10 relaxation of a capacitor in VASP, with steps from PET-MAD, 15 runs (90 to 118 atoms): 1,007 to 4,233 s each on 32 vCPUs (AMD EPYC, Intel Xeon).", "r²SCAN+rVV10 single point of a capacitor in VASP, with Bader charges by critic2, 3 runs (114 to 118 atoms): 701 to 1,176 s each on 32 vCPUs (AMD EPYC, Intel Xeon).", "PBEsol, LDA, RPBE single points of a capacitor in VASP, 3 runs (114 to 118 atoms): 815 to 1,203 s each on 32 vCPUs (AMD EPYC).", "PBEsol single point of a capacitor in VASP, 3 runs (114 to 118 atoms): 1,048 to 1,480 s each on 32 vCPUs (AMD EPYC).", "r²SCAN+rVV10 single point of a capacitor with spin in VASP, 3 runs (114 to 118 atoms): 1,820 to 2,992 s each on 32 vCPUs (AMD EPYC, Intel Xeon).", "TASK single point of a capacitor in VASP, 3 runs (114 to 118 atoms): 727 to 1,328 s each on 32 vCPUs (AMD EPYC, Intel Xeon).", "r²SCAN+rVV10 band edges and Berry phase of a crystal that repeats the film's middle in VASP, 3 runs (12 atoms): 69 to 79 s each on 32 vCPUs (AMD EPYC, Intel Xeon)."]}